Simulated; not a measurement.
{"formula": "CaTi3O(PO4)3", "space_group": "P2_1/m", "property": "orbital make-up of the electronic states", "method": {"name": "r²SCAN+U (U = 1.4 eV on Ti), with Löwdin's projections of the states", "program": "our DFT code", "known_error": "In our tests on eleven compounds of Cr to Ni, VASP's U, which acts on other orbitals than our DFT code's, gave the d states 1 to 9 points more of the valence edge, in one made the lowest empty state another band's, and moved the d states' centre up by up to 0.4 eV and the anion's p down by up to 0.6 in the five where those were compared, while another choice of orbitals often changes a share by 10 to 60% of itself."}, "notes": ["Our DFT code projects the states on free atoms' orbitals, made orthogonal by Löwdin's method, and our own script averages over energy, so counts and shares are approximate.", "A shell's centre is the mean energy of the middle 80% of its filled states, over all its element's atoms, and its marks are the means around their 10% and 90% points. Its count includes its share of the bonds, so a formally empty shell has one too.", "What a shell has below the lowest energy that is counted, as in the 2s bands of N, O and F, is left out, so its count can be short.", "Energies are from the valence-band top, and states are counted down to −12 eV. A shell may have gaps between its marks, so its centre is a mean and needn't be a level. Weight in a distant band can pull a mark far out, and the centre too.", "The U lowers the filled states of the shell that it acts on and raises the empty ones, so these figures depend on its size.", "The shares of the highest filled and the lowest empty state are means over any states that are degenerate with them. Those within 0.3 eV can differ, since a flatter band nearby can outweigh that state.", "The rest of the states lies in shells that aren't named, such as most elements' outer s, or in no orbital, as between the atoms. Most metals' empty p shells aren't projected on, so their neighbours' counts and shares take in part of that weight.", "The empty d shell of Ca is projected on for the shares, and not for the counts.", "The d shell of Ca is wide enough to take in part of the neighbours' states, so its weight in the filled states can be too high.", "The remaining notes are on the crystal's structure and ground state.", "r²SCAN+U can choose the wrong magnetic order, or give one to a crystal that really has none.", "A U can give moments to a compound with one d electron that really has none, as it does the metal SrVO₃, and VO₂, whose ions really pair."], "caution": "The crystal's structure or ground state is in some doubt; see the notes after the results.", "structure": {"cell": {"a": 7.537, "b": 6.477, "c": 10.317, "beta": 99.14}, "sites": [["Ca", "2e", 0.348, 0.25, 0.8082], ["Ti", "2a", 0, 0, 0], ["Ti", "2e", 0.3445, 0.25, 0.2066], ["Ti", "2e", 0.7888, 0.25, 0.4317], ["P", "2e", 0.2276, 0.25, 0.4985], ["P", "2e", 0.6746, 0.25, 0.1116], ["P", "2e", 0.7439, 0.25, 0.7612], ["O", "2e", 0.0349, 0.25, 0.4189], ["O", "2e", 0.1165, 0.25, 0.0932], ["O", "2e", 0.3604, 0.25, 0.4018], ["O", "2e", 0.4855, 0.25, 0.0326], ["O", "2e", 0.6323, 0.25, 0.2542], ["O", "2e", 0.7938, 0.25, 0.625], ["O", "2e", 0.9209, 0.25, 0.864], ["O", "4f", 0.2179, 0.5534, 0.9054], ["O", "4f", 0.2538, 0.0632, 0.5917], ["O", "4f", 0.3721, 0.5649, 0.2123]], "relaxed_in": "r²SCAN+U (U = 1.4 eV on Ti)", "starting_structure": "a calculated one from the Materials Project"}, "values": {"filled_shells": {"Ti 3d": {"electrons_per_atom": 2.1, "centre_eV": -3.37, "lower_mark_eV": -8.0, "upper_mark_eV": -0.1}, "P 3p": {"electrons_per_atom": 1.0, "centre_eV": -7.75, "lower_mark_eV": -8.5, "upper_mark_eV": -5.3}, "O 2p": {"electrons_per_atom": 5.0, "centre_eV": -5.4, "lower_mark_eV": -8.6, "upper_mark_eV": -3.3}}, "shares_within_0.3_eV_of_the_valence_band_top_percent": {"Ti 3d": 84, "O 2p": 13, "P 3p": 1, "the rest": 2}, "shares_within_0.3_eV_of_the_conduction_band_bottom_percent": {"Ti 3d": 89, "O 2p": 7, "P 3p": 1, "the rest": 4}, "shares_of_the_highest_filled_state_percent": {"Ti 3d": 84, "O 2p": 14, "P 3p": 1, "the rest": 1}, "shares_of_the_lowest_empty_state_percent": {"Ti 3d": 88, "O 2p": 6, "P 3p": 1, "Ca 3d": 1, "the rest": 4}, "other_spins_edge_below_the_valence_band_top_eV": 0.13, "other_spins_edge_above_the_conduction_band_bottom_eV": 0.59, "top_and_bottom_have_opposite_spins": false}, "ground_state": {"method": "r²SCAN+U", "program": "our DFT code", "energy_above_hull_meV_per_atom": 12, "magnetic_order": "ferrimagnetic", "kind_of_order_is_decided_in_this_method": false}, "notes_on_the_results": {"notes": ["The remaining notes are on the crystal's structure and ground state.", "The magnetic order is undecided, since the lowest states are too close to rank with confidence.", "The gap depends on the order: in r²SCAN+U and on the same k-points, another state, with opposed spins and no net moment, has a gap that is 0.05 eV narrower.", "The electrons with a U may settle in several states, and this is the lowest that a search found in this cell."]}, "run_times": {"this_property": ["Our DFT code, r²SCAN+U single point with density of states, 2 runs (40 atoms, 48 k-points, 432-point k-mesh for the density of states, spin-polarised): 6.0 to 13 min each on 16 vCPUs (AMD EPYC).", "Of these, the runs added for the analysis of the shells (methods run: r²SCAN+U) used 3.6 vCPU-hours.", "Of these, the runs added for the analysis of the band edges (methods run: r²SCAN+U) used 95 vCPU-minutes.", "A calculation may also rest on runs that weren't added for it."]}}